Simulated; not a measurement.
{"formula": "NiGaBO4", "space_group": "Cmcm", "property": "altermagnetism and spin splitting", "method": {"name": "r²SCAN+U (U = 2.4 eV on Ni)", "program": "dft", "known_error": "Its classing of a given order agreed with a second analysis for all 137 antiferromagnets in our tests, so it is as sure as the calculated order and structure."}, "notes": ["These values belong to the calculated collinear order, which may well not be the real one, and another order would have others.", "The remaining notes are on the crystal's structure and ground state.", "In our tests on oxides of divalent Mn or Ni, the gap in r²SCAN with a U was mostly too narrow, by up to 1.8 eV.", "r²SCAN+U can choose the wrong magnetic order, or give one to a crystal that really has none."], "structure": {"cell": {"a": 5.4, "b": 8.215, "c": 5.637}, "sites": [["Ni", "4a", 0, 0, 0], ["Ga", "4c", 0, 0.3483, 0.25], ["B", "4c", 0, 0.6498, 0.25], ["O", "8f", 0, 0.2486, 0.5403], ["O", "8g", 0.219, 0.529, 0.25]], "relaxed_in": "r²SCAN+U (U = 2.4 eV on Ni)", "starting_structure": "a calculated one from the Alexandria database"}, "values": {"is_altermagnet": false, "largest_spin_moment_within_a_sphere_μB": 1.71, "best_other_order_less_best_altermagnet_meV_per_magnetic_atom": -5.3}, "ground_state": {"method": "r²SCAN+U", "program": "dft", "energy_above_hull_meV_per_atom": 93, "magnetic_order": "antiferromagnetic"}, "notes_on_the_results": {"notes": ["In the calculated order, spins are parallel out to 2.82 Å, and opposed in half of the Ni–Ni pairs at 4.92 Å and in all at 5.40 Å. The real crystal's pattern can be another.", "It isn't an altermagnet, since a translation takes one spin's atoms to the other's, which makes the two spins' bands the same at every k-point. Of the orders that were searched, the best altermagnet lies 5.3 meV per Ni higher. That compares the best order of each sort on the structure and k-points of the search's rougher runs, and so leaves out what each gains by relaxing."]}}